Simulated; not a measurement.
{"formula": "Ca5In2Sb6", "space_group": "Pbam", "property": "relaxed structure and formation energy", "method": {"name": "r²SCAN+rVV10", "program": "dft", "known_error": "On compounds with a large volume per atom in our tests, it missed measured formation enthalpies by 0.06 eV per atom and volumes by 1.7% on average. Its competing phases and elements may have used one too. Put on one zero, their energies agreed within 0.13 meV per atom in nine of ten, but about one magnetic run in fifty ended in another state."}, "notes": ["A learned potential took the relaxation's first steps, and DFT finished it. No distortion of lower symmetry was looked for, except any that an order of spins or orbitals brings, so the crystal may be unstable against one.", "The values with spin–orbit coupling rest on a further run, with no atom moved. All the others leave it out.", "The hull is built from a list of measured and predicted phases of these elements, in the same method. Most of those were relaxed by a learned potential and then loosely by DFT, which in a few left the potential's cell as it was.", "A label such as Ca1 counts that element's sites, in the structure's order.", "The formation energy is relative to fcc Ca, fcc In and rhombohedral Sb.", "Our list of phases has no other structure of this formula, so none was compared.", "Its band edges weren't searched for again with spin–orbit coupling, so its gap with that may be too wide. Its two gaps alone don't show whether spin–orbit coupling has inverted the bands."], "caution": "Some of these results are doubtful; see the notes after them.", "structure": {"cell": {"a": 12.085, "b": 14.233, "c": 4.564}, "sites": [["Ca", "2a", 0, 0, 0], ["Ca", "4g", 0.0904, 0.2478, 0], ["Ca", "4g", 0.1772, 0.5148, 0], ["In", "4h", 0.1634, 0.7135, 0.5], ["Sb", "4g", 0.1625, 0.8295, 0], ["Sb", "4h", 0.037, 0.4044, 0.5], ["Sb", "4h", 0.1504, 0.093, 0.5]], "relaxed_in": "r²SCAN+rVV10", "before_relaxation": {"source": "a calculated one from the Materials Project", "space_group": "Pbam", "cell": {"a": 12.184, "b": 14.331, "c": 4.594}, "sites": [["Ca", "2a", 0, 0, 0], ["Ca", "4g", 0.0908, 0.248, 0], ["Ca", "4g", 0.1776, 0.5139, 0], ["In", "4h", 0.1635, 0.7133, 0.5], ["Sb", "4g", 0.1619, 0.8288, 0], ["Sb", "4h", 0.0364, 0.4046, 0.5], ["Sb", "4h", 0.1508, 0.0935, 0.5]]}}, "values": {"formation_energy_eV_per_atom": -0.935, "energy_above_hull_meV_per_atom": 0, "cohesive_energy_eV_per_atom": 3.48, "band_gap_eV": 0.37, "gap_is_direct": true, "least_direct_gap_eV": 0.37, "density_g_per_cm3": 4.91, "volume_Å3_per_atom": 30.2, "magnetic_order": "none", "formation_energy_with_spin_orbit_eV_per_atom": -0.937, "band_gap_with_spin_orbit_eV": 0.3, "least_direct_gap_with_spin_orbit_eV": 0.3, "dimensions_of_bonding": 3, "is_polar": false, "nearest_neighbours_Å": {"In–Sb": 2.82, "Sb–Sb": 2.87, "Ca–Sb": 3.12}, "neighbours": {"Ca1": "6 Sb (2 at 3.12 and 4 at 3.20 Å) and 2 Ca at 3.69 Å", "Ca2": "6 Sb (1 at 3.20 and 5 at 3.25 Å), 1 Ca at 3.69 Å and 4 In (2 at 3.78 and 2 at 3.86 Å)", "Ca3": "7 Sb at 3.25 to 3.64 Å and 2 In at 3.64 Å", "In": "4 Sb (2 at 2.82, 1 at 2.83 and 1 at 2.95 Å) and 6 Ca (2 at 3.64, 2 at 3.78 and 2 at 3.86 Å)", "Sb1": "2 In at 2.82 Å (108° apart) and 4 Ca at 3.12 to 3.27 Å", "Sb2": "1 Sb at 2.87 Å, 1 In at 2.95 Å and 6 Ca (4 at 3.25 and 2 at 3.64 Å)", "Sb3": "1 In at 2.83 Å and 6 Ca (2 at 3.20, 2 at 3.25 and 2 at 3.28 Å)"}, "lowest_mixture_of_other_formulas": [{"formula": "Ca3In2Sb4", "space_group": "Pnnm", "share_of_atoms": 0.619, "formation_energy_eV_per_atom": -0.83, "structure_is_by_analogy": true}, {"formula": "Ca11InSb9", "space_group": "Iba2", "share_of_atoms": 0.34, "formation_energy_eV_per_atom": -1.172, "structure_is_from": "the Materials Project"}, {"formula": "Sb", "share_of_atoms": 0.041}], "energy_above_that_mixture_meV_per_atom": -22}, "measured": ["Measured: band gap 0.64 eV (orthorhombic).", "Measured: density 4.87 g/cm³ (orthorhombic, calculated from X-ray cell).", "Measured: density 4.9 g/cm³ (orthorhombic, calculated density).", "Measured: density 4.9 g/cm³ (theoretical density from unit cell).", "Measured: optical gap 0.64 eV (Ca5Ga2As6 type, optical absorption)."], "notes_on_the_results": {"notes": ["With a gap as narrow as this crystal's, r²SCAN+rVV10 can put the wrong valley lowest, as it does in Ge.", "The relaxed crystal is itself among the listed phases, one from the Materials Project, and the Materials Project or the COD lists a sample in its space group.", "No moments survive from a start with parallel spins.", "The band gap is direct, at a point near k = (0, 0.41, 0). Here k is in the reciprocal axes of the conventional cell.", "In r²SCAN+rVV10, a gap as narrow as this crystal's is often half the real one, or less."]}, "run_times": {"relaxation_and_ground_state": ["The learned potential PET-MAD, first guess at the structure, which DFT may not use (26 atoms): 13 s on 4 vCPUs (AMD EPYC).", "r²SCAN+rVV10 single point, 3 runs (26 atoms): from 53 s (20 k-points) to 89 s (60 k-points) on 4 vCPUs (Intel Xeon), summing to 3.4 min.", "r²SCAN+rVV10 relaxation (26 atoms, 24 k-points, 6 steps): 4 s on one H100 GPU.", "r²SCAN+rVV10 single point with band energies, 2 runs (26 atoms, 32 k-points): 29 s (bands at 4 k-points) and 94 s (bands at 70 k-points) on 4 vCPUs (AMD EPYC 9R45).", "r²SCAN+rVV10 single point with band energies (26 atoms, 32 k-points, bands at 20 k-points): 3 s on one H100 GPU.", "r²SCAN+rVV10 single point with band energies (26 atoms, 32 k-points, bands at 24 k-points): 21 s on 16 vCPUs (AMD EPYC).", "r²SCAN+rVV10+SOC single point with band energies (26 atoms, 20 k-points, bands at 12 k-points): 4 s on one H100 GPU.", "Together these used 28 vCPU-minutes and 12 s of an H100."]}}